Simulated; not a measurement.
{"formula": "ZnAlPSe", "space_group": "R3m", "property": "point defect", "of": {"defect": "N on Se's site"}, "method": {"name": "HSE06 supercell at one k-point, with the atoms held where r²SCAN left them after a search in PBEsol, and corrected for its size", "program": "VASP 6.6.1, with our DFT code for the band gap and the permittivities, and pydefect 0.10.1 for the correction"}, "notes": ["Charges from +1 to −1 were calculated, in a supercell of 48 atoms whose images lie 10.4 Å apart. There, at one mean-value k-point, away from Γ, VASP relaxed ten defect structures with PBEsol, and then, with r²SCAN, the best at each charge that the defect held. A relaxation stops, often at its first step in the second functional, once it is predicted to gain under 4 meV more in the first or 8 meV in the second, and that gain is counted. One that runs out of steps may have up to 50 meV left. The size correction (after Kumagai and Oba) uses a static permittivity of 9.4 to 9.6 by axis.", "Only the nearest neighbours are listed, so longer bonds may be left out.", "The remaining notes are on the crystal's structure and ground state.", "The gap in r²SCAN is typically 20 to 30% too narrow, by our tests."], "caution": "Some of these results are doubtful; see the notes after them.", "values": {"host_band_gap_eV": 2.91, "stable_charges": [0, -1], "transition_levels": [{"charges": "0/-1", "above_valence_band_eV": 0.09, "below_conduction_band_eV": 2.82, "kind": "shallow acceptor"}]}, "structure": {"cell": {"a": 3.924, "c": 19.337}, "sites": [["Zn", "3a", 0, 0, 0], ["Al", "3a", 0, 0, 0.4908], ["P", "3a", 0, 0, 0.1207], ["Se", "3a", 0, 0, 0.617]], "relaxed_in": "r²SCAN", "starting_structure": "a calculated one, made by putting other elements into a structure from the Materials Project or the Crystallography Open Database and relaxing it with the learned potential PET-OMat"}, "ground_state": {"method": "r²SCAN", "program": "our DFT code", "energy_above_hull_meV_per_atom": 9, "magnetic_order": "none"}, "notes_on_the_results": {"notes": ["VASP then ran HSE06 on two of the defect's structures and on the perfect cell, with the atoms held. Those are the states that were stable in r²SCAN or might become so, and the hybrid hasn't tested any other charge. The valence-band top is the perfect cell's highest level, moved by r²SCAN's step from its k-point to the true top, and the gap of 2.9 eV is HSE06's by our DFT code.", "As the Fermi level rises through the gap, the defect's charge goes from 0 to −1. (0/−1) is shallow: no deeper state of its hole was found, and a hydrogen-like model with a calculated band mass of 0.62 free-electron masses binds it by roughly 0.094 eV. No positive state was found to be stable in the gap.", "Counting from the valence-band top, the study from r²SCAN's energies, in the same gap, has (0/−1) shallow, about 0.094 eV from the valence-band top by a hydrogen-like model.", "At a charge of −1, it has 1 Al at 1.87 Å and 3 Zn at 2.01 Å, where Se had 1 Al at 2.44 Å and 3 Zn at 2.46 Å.", "In HSE06 some of the charge is in a band at a charge of 0, so that state is left out.", "These further numbers aren't settled. A state at a charge of 0 isn't counted, since some of the charge is in a band. If it is counted, then by HSE06's own states, at 0 and −1, (0/−1) lies 0.24 eV above the valence-band top. The energy of so spread a hole depends on the cell. At its one k-point, the perfect crystal's highest filled level lies 0.10 eV below the valence-band top, and the hole gains up to 0.13 eV by exchange with itself.", "A shallow level's depth isn't the hybrid's own, since the model takes its mass and permittivity from the study in r²SCAN. HSE06 often makes so wide a gap too narrow, by a few tenths of an eV or, in the widest, by over 2 eV, so levels may lie further from one edge or both than is given, and one just inside the true gap may be missed."], "on_the_method": {"known_error": "Only two deep acceptors' levels were checked, which were 0.06 and 0.13 eV deeper than measured."}}, "run_times": {"this_property": ["Our DFT code, r²SCAN single point (4 atoms, 108 k-points): 4 s on 4 vCPUs (Intel Xeon 6975P-C).", "Our DFT code, HSE06 single point (4 atoms, 108 k-points): 13 s on 16 vCPUs (AMD EPYC).", "Our DFT code, r²SCAN single point with band energies (4 atoms, 256 k-points, bands at 4 k-points): 7 s on 4 vCPUs (AMD EPYC).", "Our DFT code, r²SCAN DFPT Γ-point phonons, permittivity and Born charges with their ground state (4 atoms, 196 k-points, further k-points of its own for the field's response): 34 s on 4 vCPUs (AMD EPYC).", "pydefect, finite-size charge corrections, 10 runs: 2 to 3 s each on 4 vCPUs (AMD EPYC), summing to 21 s.", "Its runs, timed or not, include those on the perfect crystal, and the semilocal search for the defect's structures."]}}